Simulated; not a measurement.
{"material": "amorphous Si₀.₆Ga₀.₄O₁.₈ on Si", "family": "amorphous insulators on silicon, germanium and other cubic channels", "design": {"channel": "Si", "host": "Si", "guest": "Ga", "share": 0.4, "nitrogen": 0}, "what": "one periodic stack of amorphous Si₀.₆Ga₀.₄O₁.₈ and Si(001), with two interfaces", "formula": "Ga18O97Si115", "method": "A stack is periodic, with two abrupt interfaces on Si(001), and has no native oxide, interlayer, hydrogen or fixed charge. The insulator has just enough extra anions to take the electrons of the faces' cut bonds. The insulator was melted and quenched between the faces by the learned potential PET-MAD, with every mass set to 25 u, under restraints that keep the channel whole, its back bonds free of anions, the anions apart and the film unpolarised. Then r²SCAN relaxed it for up to about eight steps at one k-point, with the channel's inner planes held, and lined up the two sides by the potentials at their atoms. The insulator's edges are medians over 6 cells of the glass alone, which PET-MAD quenched and r²SCAN relaxed. They are from PBE0 with 1/ε∞ of exact exchange, in one snapshot of PET-MAD's zero-point and 300 K vibrations. The channel's edges are HSE06's at r²SCAN's lattice, with the valence edge raised as spin–orbit coupling raises r²SCAN's. The code is our DFT code, but for the channel's lattice and spin–orbit shift and the glass's ε∞, which are VASP's.", "check_against_measurements": {"summary": "This method failed its check, against internal photoemission from one group on 12 channels and photoemission from seven groups on silicon. Between channels, a change in the insulator's conduction edge over the channel's valence edge was 0.68 eV off (root mean square), where 0.5 was allowed and predicting no change gives 0.70. A change of insulator was 0.69 eV off for electrons, against 0.64, and 0.87 for holes, against 0.92. Without silica, both were about twice as far off as predicting no change. Against internal photoemission, the conduction edges of insulators other than silica lay 0.5 eV too low on silicon, on average, and 0.5 eV too high on germanium. Barriers for holes were 0.7 eV too high on average, and Al₂O₃'s and HfO₂'s on silicon 0.9 to 2.3 eV too high. Nine of the alloy channels weren't compared, SiGe among them. The channel's gap, which the barrier for electrons subtracts, is unchecked, as are the density, the permittivity and the bonds.", "properties": {}}, "caveats": ["The potential feels no long-range field, and it sets where the ions near the interface end up, and so the interface's dipole. Melting eight pairs again in r²SCAN moved their mean barriers by up to 0.7 eV, and the standard errors leave that out.", "A stack has a gap if r²SCAN gives it over 0.3 eV at its one k-point. The others are averaged in, and the mean is unsound if they are the majority.", "By our own rule, a cell is partly crystallised if its cations' strongest Bragg peak is over half a perfect crystal's. Glassy ones have 0.15 to 0.4 of it, and some lie between.", "The hybrid's gaps of these glasses can miss those of real films by about 2 eV either way. Silica's is 9.9 eV against a measured 8.9 (Afanas'ev and Stesmans, 2000)."], "against_photoemission": "This very pair wasn't compared. In the check's Si₀.₆Hf₀.₄O₂ on Si, the insulator's conduction edge over the channel's valence edge is 0.28 eV above one group's measured value, and the barrier for holes is 1.22 eV above one group's measured value. In the check's SiO₂ on Si, the insulator's conduction edge over the channel's valence edge is 0.11 eV below the median of 3 series of measurements (whose values span 0.2 eV), and the barrier for holes is 1.13 eV above the median of 5 series of measurements (whose values span 0.5 eV). This design may miss by another amount.", "this_stack": {"electron_barrier_ev": 2.392, "hole_barrier_ev": 3.805, "r2scan_gap_at_one_k_point_ev": 0.082}, "mean_of_all_stacks": {"electron_barrier_ev": 1.903, "hole_barrier_ev": 4.294, "percent_with_a_gap": 50.0}, "partly_crystallised": false, "strongest_bragg_peak_of_the_cations": 0.244, "mean_atom_of_the_channel_faces": {"bonds_to_insulator_anions": 2.062, "bonds_to_insulator_cations": 0.0, "bonds_along_the_face": 0.0, "share_with_under_four_bonds": 0.0}, "largest_force_left_ev_angstrom": 0.093, "quench_ps": 14.1, "structure_from_learned_potential": {"lattice_angstrom": [[10.88, 0.0, 0.0], [0.0, 10.88, 0.0], [0.0, 0.0, 32.636]], "sites_fractional": [["Si", 0.0267, 0.008, 0.4188], ["Si", 0.2322, 0.2189, 0.4164], ["Si", 0.9826, 0.4925, 0.4192], ["Si", 0.2754, 0.7653, 0.4154], ["Si", 0.4876, 0.9652, 0.4156], ["Si", 0.7862, 0.2756, 0.4149], ["Si", 0.5365, 0.5093, 0.4199], ["Si", 0.7235, 0.7377, 0.4152], ["Si", 0.1274, 0.3762, 0.3786], ["Si", 0.3821, 0.1198, 0.3768], ["Si", 0.1322, 0.8727, 0.3744], ["Si", 0.3826, 0.6142, 0.3779], ["Si", 0.635, 0.3737, 0.3743], ["Si", 0.885, 0.1213, 0.3761], ["Si", 0.6232, 0.8709, 0.3701], ["Si", 0.8768, 0.6313, 0.3766], ["Si", 0.004, 0.252, 0.3341], ["Si", 0.2535, 0.0015, 0.3333], ["Si", 0.0018, 0.7518, 0.334], ["Si", 0.2511, 0.4988, 0.3353], ["Si", 0.5026, 0.25, 0.3348], ["Si", 0.753, 0.0032, 0.3338], ["Si", 0.4956, 0.743, 0.3324], ["Si", 0.7536, 0.5045, 0.3333], ["Si", 0.125, 0.125, 0.2917], ["Si", 0.375, 0.375, 0.2917], ["Si", 0.125, 0.625, 0.2917], ["Si", 0.375, 0.875, 0.2917], ["Si", 0.625, 0.125, 0.2917], ["Si", 0.875, 0.375, 0.2917], ["Si", 0.625, 0.625, 0.2917], ["Si", 0.875, 0.875, 0.2917], ["Si", 0.0, 0.0, 0.25], ["Si", 0.25, 0.25, 0.25], ["Si", 0.0, 0.5, 0.25], ["Si", 0.25, 0.75, 0.25], ["Si", 0.5, 0.0, 0.25], ["Si", 0.75, 0.25, 0.25], ["Si", 0.5, 0.5, 0.25], ["Si", 0.75, 0.75, 0.25], ["Si", 0.125, 0.375, 0.2084], ["Si", 0.375, 0.125, 0.2084], ["Si", 0.125, 0.875, 0.2084], ["Si", 0.375, 0.625, 0.2084], ["Si", 0.625, 0.375, 0.2084], ["Si", 0.875, 0.125, 0.2084], ["Si", 0.625, 0.875, 0.2084], ["Si", 0.875, 0.625, 0.2084], ["Si", 0.0, 0.25, 0.1667], ["Si", 0.25, 0.0, 0.1667], ["Si", 0.0, 0.75, 0.1667], ["Si", 0.25, 0.5, 0.1667], ["Si", 0.5, 0.25, 0.1667], ["Si", 0.75, 0.0, 0.1667], ["Si", 0.5, 0.75, 0.1667], ["Si", 0.75, 0.5, 0.1667], ["Si", 0.125, 0.125, 0.125], ["Si", 0.375, 0.375, 0.125], ["Si", 0.125, 0.625, 0.125], ["Si", 0.375, 0.875, 0.125], ["Si", 0.625, 0.125, 0.125], ["Si", 0.875, 0.375, 0.125], ["Si", 0.625, 0.625, 0.125], ["Si", 0.875, 0.875, 0.125], ["Si", 0.001, 0.9998, 0.0799], ["Si", 0.2471, 0.2455, 0.0814], ["Si", 0.0043, 0.494, 0.085], ["Si", 0.2563, 0.7529, 0.08], ["Si", 0.4975, 0.996, 0.0825], ["Si", 0.7521, 0.2443, 0.0835], ["Si", 0.4973, 0.5014, 0.0841], ["Si", 0.7507, 0.7527, 0.0855], ["Si", 0.1156, 0.3679, 0.0393], ["Si", 0.3751, 0.1201, 0.0397], ["Si", 0.1293, 0.8761, 0.0366], ["Si", 0.382, 0.6198, 0.0372], ["Si", 0.6167, 0.3657, 0.0456], ["Si", 0.8681, 0.1216, 0.0373], ["Si", 0.6206, 0.8622, 0.0424], ["Si", 0.8834, 0.6298, 0.0483], ["Si", 0.951, 0.2876, 0.9973], ["Si", 0.2488, 0.0112, 0.9931], ["Si", 0.0318, 0.7077, 0.0024], ["Si", 0.2461, 0.4916, 0.9993], ["Si", 0.4633, 0.2815, 0.0006], ["Si", 0.7272, 0.9957, 0.9999], ["Si", 0.5511, 0.6995, 0.9963], ["Si", 0.7533, 0.4974, 0.0151], ["Ga", 0.6042, 0.1781, 0.9275], ["O", 0.9308, 0.3274, 0.7677], ["O", 0.26, 0.7249, 0.8455], ["O", 0.3281, 0.9374, 0.8106], ["O", 0.5205, 0.4461, 0.4632], ["Si", 0.8797, 0.8401, 0.9395], ["O", 0.8823, 0.108, 0.6081], ["O", 0.9802, 0.9287, 0.5623], ["O", 0.3467, 0.4523, 0.8752], ["O", 0.387, 0.6205, 0.5133], ["O", 0.5433, 0.0243, 0.8014], ["Ga", 0.291, 0.6566, 0.5575], ["Si", 0.837, 0.2452, 0.5979], ["O", 0.689, 0.0816, 0.7289], ["O", 0.5103, 0.2459, 0.6783], ["O", 0.3326, 0.1111, 0.6456], ["O", 0.9092, 0.9997, 0.7042], ["O", 0.8482, 0.4002, 0.9922], ["Si", 0.512, 0.6387, 0.7901], ["O", 0.5728, 0.9866, 0.4558], ["Si", 0.6342, 0.0629, 0.8385], ["O", 0.7359, 0.406, 0.8007], ["O", 0.4119, 0.8742, 0.886], ["O", 0.2518, 0.4578, 0.9506], ["O", 0.2961, 0.7062, 0.9261], ["O", 0.6299, 0.6255, 0.4243], ["O", 0.4312, 0.5843, 0.7514], ["Si", 0.8697, 0.3291, 0.9103], ["O", 0.9874, 0.9432, 0.4611], ["O", 0.7312, 0.226, 0.5622], ["Ga", 0.7959, 0.4517, 0.6632], ["Si", 0.6568, 0.903, 0.4864], ["O", 0.7733, 0.5701, 0.6234], ["O", 0.684, 0.4697, 0.708], ["Si", 0.0304, 0.234, 0.5436], ["O", 0.9106, 0.268, 0.8676], ["O", 0.5722, 0.8481, 0.5211], ["O", 0.7242, 0.3033, 0.9229], ["O", 0.5166, 0.1925, 0.5989], ["O", 0.6496, 0.0808, 0.97], ["O", 0.7293, 0.9552, 0.845], ["Ga", 0.5522, 0.1753, 0.7259], ["O", 0.9656, 0.2613, 0.945], ["O", 0.5138, 0.704, 0.6869], ["O", 0.1059, 0.8114, 0.8963], ["Si", 0.5298, 0.7728, 0.562], ["Ga", 0.6361, 0.5296, 0.5937], ["O", 0.3984, 0.887, 0.6744], ["Ga", 0.7327, 0.1632, 0.506], ["O", 0.3873, 0.7884, 0.5732], ["O", 0.7871, 0.8803, 0.9749], ["O", 0.93, 0.1589, 0.5145], ["Si", 0.2234, 0.4434, 0.9031], ["O", 0.1379, 0.5608, 0.8888], ["Ga", 0.6996, 0.4922, 0.9263], ["O", 0.5409, 0.2899, 0.7667], ["O", 0.5252, 0.505, 0.6354], ["Si", 0.7774, 0.7252, 0.7724], ["O", 0.7025, 0.8987, 0.6756], ["O", 0.1262, 0.1175, 0.4271], ["Si", 0.3884, 0.8216, 0.932], ["O", 0.641, 0.665, 0.7683], ["Si", 0.4287, 0.9716, 0.7754], ["O", 0.3653, 0.3883, 0.0093], ["Si", 0.395, 0.7741, 0.709], ["O", 0.0985, 0.1321, 0.572], ["O", 0.2279, 0.4749, 0.4718], ["Si", 0.2563, 0.3483, 0.4965], ["O", 0.947, 0.3196, 0.5741], ["O", 0.1305, 0.0594, 0.8824], ["O", 0.7697, 0.3147, 0.6338], ["O", 0.5621, 0.526, 0.9006], ["O", 0.1254, 0.3081, 0.5164], ["Ga", 0.9373, 0.9845, 0.512], ["O", 0.3302, 0.9283, 0.9607], ["Si", 0.0405, 0.0514, 0.6879], ["Ga", 0.1239, 0.1789, 0.9208], ["O", 0.4052, 0.074, 0.7388], ["O", 0.7328, 0.2108, 0.4541], ["O", 0.0447, 0.2002, 0.6901], ["Si", 0.4271, 0.2203, 0.6381], ["O", 0.1587, 0.9971, 0.7125], ["O", 0.8691, 0.6236, 0.7549], ["Si", 0.3735, 0.4799, 0.6335], ["O", 0.17, 0.1178, 0.9701], ["O", 0.6079, 0.8246, 0.602], ["Si", 0.1945, 0.6967, 0.8893], ["O", 0.4814, 0.7539, 0.8198], ["Ga", 0.2662, 0.547, 0.7267], ["O", 0.5645, 0.1839, 0.5163], ["Ga", 0.8629, 0.2895, 0.8159], ["O", 0.8128, 0.7901, 0.8984], ["Si", 0.768, 0.9633, 0.7149], ["O", 0.5827, 0.4044, 0.5569], ["O", 0.86, 0.4785, 0.9111], ["O", 0.9587, 0.9157, 0.8464], ["O", 0.5726, 0.0963, 0.881], ["Si", 0.3684, 0.8252, 0.841], ["O", 0.0617, 0.9959, 0.6408], ["O", 0.5922, 0.6369, 0.5548], ["Ga", 0.042, 0.337, 0.7211], ["O", 0.3474, 0.3384, 0.6235], ["Ga", 0.8218, 0.4652, 0.7486], ["O", 0.2931, 0.2538, 0.4597], ["O", 0.0195, 0.566, 0.4607], ["O", 0.9211, 0.4412, 0.6995], ["O", 0.1669, 0.4278, 0.741], ["Ga", 0.5601, 0.8456, 0.6537], ["O", 0.2943, 0.5686, 0.6061], ["O", 0.5465, 0.3262, 0.8507], ["O", 0.6668, 0.5829, 0.9793], ["O", 0.7069, 0.1865, 0.8182], ["O", 0.3778, 0.8692, 0.4283], ["O", 0.4832, 0.2656, 0.9519], ["Ga", 0.3062, 0.0273, 0.691], ["O", 0.7789, 0.8596, 0.7515], ["O", 0.4474, 0.8457, 0.7492], ["O", 0.7387, 0.8063, 0.4594], ["Si", 0.0447, 0.9427, 0.8858], ["O", 0.2051, 0.7135, 0.4548], ["O", 0.2633, 0.7103, 0.7128], ["O", 0.9553, 0.9631, 0.9261], ["Ga", 0.4753, 0.4841, 0.5161], ["Ga", 0.8376, 0.7592, 0.6225], ["O", 0.9634, 0.733, 0.9588], ["O", 0.8828, 0.3836, 0.429], ["O", 0.5125, 0.5251, 0.821], ["Si", 0.4887, 0.4589, 0.8642], ["Si", 0.0096, 0.0346, 0.5966], ["O", 0.1417, 0.6397, 0.5301], ["Si", 0.8264, 0.8481, 0.8523], ["O", 0.1594, 0.3154, 0.8935], ["O", 0.3636, 0.3591, 0.529], ["Si", 0.5768, 0.2523, 0.5592], ["O", 0.366, 0.4889, 0.6843], ["O", 0.7619, 0.992, 0.507], ["O", 0.5121, 0.7673, 0.9536], ["Si", 0.1535, 0.6005, 0.483], ["Ga", 0.5314, 0.5344, 0.6983], ["O", 0.1331, 0.6041, 0.9943], ["Si", 0.618, 0.3123, 0.807], ["O", 0.805, 0.7385, 0.8211]]}, "structure_after_r2scan": {"lattice_angstrom": [[10.88, 0.0, 0.0], [0.0, 10.88, 0.0], [0.0, 0.0, 32.636]], "sites_fractional": [["Si", 0.0205, 0.0109, 0.4192], ["Si", 0.2261, 0.221, 0.4167], ["Si", 0.9787, 0.4944, 0.4199], ["Si", 0.2726, 0.7695, 0.4157], ["Si", 0.4829, 0.969, 0.4148], ["Si", 0.7821, 0.2795, 0.4156], ["Si", 0.5312, 0.5099, 0.4195], ["Si", 0.7159, 0.7383, 0.4167], ["Si", 0.1239, 0.3786, 0.3787], ["Si", 0.3787, 0.1241, 0.377], ["Si", 0.1275, 0.8747, 0.3744], ["Si", 0.3786, 0.6167, 0.3776], ["Si", 0.6321, 0.3759, 0.3736], ["Si", 0.8794, 0.1231, 0.376], ["Si", 0.6201, 0.8716, 0.3703], ["Si", 0.8729, 0.6345, 0.3777], ["Si", 0.0023, 0.2519, 0.3348], ["Si", 0.2524, 0.0021, 0.3339], ["Si", 0.9999, 0.751, 0.3343], ["Si", 0.2494, 0.4985, 0.3352], ["Si", 0.5016, 0.2501, 0.3345], ["Si", 0.7512, 0.002, 0.3338], ["Si", 0.4949, 0.7425, 0.3328], ["Si", 0.7534, 0.5059, 0.3339], ["Si", 0.125, 0.125, 0.2917], ["Si", 0.375, 0.375, 0.2917], ["Si", 0.125, 0.625, 0.2917], ["Si", 0.375, 0.875, 0.2917], ["Si", 0.625, 0.125, 0.2917], ["Si", 0.875, 0.375, 0.2917], ["Si", 0.625, 0.625, 0.2917], ["Si", 0.875, 0.875, 0.2917], ["Si", 0.0, 0.0, 0.25], ["Si", 0.25, 0.25, 0.25], ["Si", 0.0, 0.5, 0.25], ["Si", 0.25, 0.75, 0.25], ["Si", 0.5, 0.0, 0.25], ["Si", 0.75, 0.25, 0.25], ["Si", 0.5, 0.5, 0.25], ["Si", 0.75, 0.75, 0.25], ["Si", 0.125, 0.375, 0.2084], ["Si", 0.375, 0.125, 0.2084], ["Si", 0.125, 0.875, 0.2084], ["Si", 0.375, 0.625, 0.2084], ["Si", 0.625, 0.375, 0.2084], ["Si", 0.875, 0.125, 0.2084], ["Si", 0.625, 0.875, 0.2084], ["Si", 0.875, 0.625, 0.2084], ["Si", 0.0, 0.25, 0.1667], ["Si", 0.25, 0.0, 0.1667], ["Si", 0.0, 0.75, 0.1667], ["Si", 0.25, 0.5, 0.1667], ["Si", 0.5, 0.25, 0.1667], ["Si", 0.75, 0.0, 0.1667], ["Si", 0.5, 0.75, 0.1667], ["Si", 0.75, 0.5, 0.1667], ["Si", 0.125, 0.125, 0.125], ["Si", 0.375, 0.375, 0.125], ["Si", 0.125, 0.625, 0.125], ["Si", 0.375, 0.875, 0.125], ["Si", 0.625, 0.125, 0.125], ["Si", 0.875, 0.375, 0.125], ["Si", 0.625, 0.625, 0.125], ["Si", 0.875, 0.875, 0.125], ["Si", 0.0013, 0.0009, 0.0804], ["Si", 0.2449, 0.2496, 0.082], ["Si", 0.0013, 0.4978, 0.0846], ["Si", 0.2538, 0.7551, 0.0805], ["Si", 0.4982, 0.9958, 0.083], ["Si", 0.7501, 0.2465, 0.0837], ["Si", 0.4958, 0.5024, 0.0849], ["Si", 0.7493, 0.7547, 0.0855], ["Si", 0.1152, 0.3735, 0.039], ["Si", 0.3767, 0.1247, 0.0421], ["Si", 0.1286, 0.8794, 0.0361], ["Si", 0.3805, 0.6226, 0.039], ["Si", 0.6144, 0.3687, 0.0461], ["Si", 0.8695, 0.1248, 0.0384], ["Si", 0.6209, 0.8644, 0.042], ["Si", 0.8827, 0.6366, 0.0472], ["Si", 0.9483, 0.2933, 0.9991], ["Si", 0.2507, 0.0211, 0.996], ["Si", 0.0312, 0.713, 0.0008], ["Si", 0.2482, 0.4984, 0.9997], ["Si", 0.4617, 0.2833, 0.0016], ["Si", 0.7315, 0.9992, 0.0015], ["Si", 0.5439, 0.7038, 0.997], ["Si", 0.7499, 0.5027, 0.0168], ["Ga", 0.6099, 0.1846, 0.9303], ["O", 0.9364, 0.3459, 0.769], ["O", 0.2729, 0.7288, 0.8478], ["O", 0.326, 0.9436, 0.8116], ["O", 0.5079, 0.4388, 0.461], ["Si", 0.8868, 0.8536, 0.9388], ["O", 0.8757, 0.1258, 0.609], ["O", 0.9746, 0.9479, 0.5628], ["O", 0.3451, 0.4576, 0.8738], ["O", 0.4031, 0.6232, 0.5179], ["O", 0.5262, 0.0606, 0.805], ["Ga", 0.2946, 0.6634, 0.5584], ["Si", 0.8241, 0.2596, 0.5979], ["O", 0.6791, 0.0888, 0.7317], ["O", 0.5052, 0.2525, 0.6784], ["O", 0.3182, 0.1279, 0.6468], ["O", 0.9048, 0.0316, 0.7051], ["O", 0.845, 0.4048, 0.9943], ["Si", 0.5237, 0.656, 0.7922], ["O", 0.5693, 0.9963, 0.4542], ["Si", 0.6365, 0.0761, 0.8377], ["O", 0.7379, 0.4193, 0.8008], ["O", 0.4134, 0.8869, 0.8877], ["O", 0.275, 0.4879, 0.9503], ["O", 0.2673, 0.7441, 0.9288], ["O", 0.6254, 0.6241, 0.4268], ["O", 0.4442, 0.6107, 0.7519], ["Si", 0.8701, 0.3414, 0.9121], ["O", 0.9792, 0.951, 0.462], ["O", 0.7179, 0.2328, 0.5631], ["Ga", 0.7917, 0.4648, 0.6633], ["Si", 0.6487, 0.9118, 0.4859], ["O", 0.7686, 0.5805, 0.6231], ["O", 0.6836, 0.4894, 0.7084], ["Si", 0.0143, 0.2514, 0.5424], ["O", 0.9109, 0.2846, 0.8687], ["O", 0.5574, 0.8637, 0.5197], ["O", 0.7241, 0.314, 0.9249], ["O", 0.5018, 0.2055, 0.599], ["O", 0.6519, 0.0881, 0.9732], ["O", 0.7127, 0.9518, 0.8348], ["Ga", 0.5456, 0.1865, 0.7268], ["O", 0.9624, 0.2686, 0.9468], ["O", 0.5216, 0.7282, 0.6869], ["O", 0.0871, 0.8225, 0.8825], ["Si", 0.529, 0.7959, 0.5634], ["Ga", 0.6295, 0.5428, 0.593], ["O", 0.4038, 0.9112, 0.6772], ["Ga", 0.7193, 0.1719, 0.5063], ["O", 0.3854, 0.7971, 0.5745], ["O", 0.7944, 0.8889, 0.9749], ["O", 0.9159, 0.1719, 0.5139], ["Si", 0.2286, 0.461, 0.9048], ["O", 0.139, 0.5747, 0.8901], ["Ga", 0.6948, 0.4983, 0.9277], ["O", 0.5443, 0.3062, 0.7657], ["O", 0.5211, 0.5228, 0.6356], ["Si", 0.7951, 0.742, 0.7726], ["O", 0.7067, 0.9198, 0.6745], ["O", 0.1209, 0.1189, 0.4267], ["Si", 0.3815, 0.8378, 0.9336], ["O", 0.6582, 0.6813, 0.775], ["Si", 0.4245, 0.9915, 0.7775], ["O", 0.3565, 0.3829, 0.0098], ["Si", 0.4067, 0.7973, 0.7116], ["O", 0.0874, 0.1546, 0.5714], ["O", 0.2314, 0.4837, 0.4716], ["Si", 0.2425, 0.3538, 0.4963], ["O", 0.9295, 0.3363, 0.5726], ["O", 0.1427, 0.0736, 0.8857], ["O", 0.7565, 0.3296, 0.6336], ["O", 0.5596, 0.5314, 0.901], ["O", 0.1055, 0.3262, 0.5137], ["Ga", 0.9277, 0.9982, 0.5123], ["O", 0.3407, 0.9496, 0.9632], ["Si", 0.0389, 0.0722, 0.6884], ["Ga", 0.128, 0.1909, 0.9247], ["O", 0.3939, 0.0921, 0.741], ["O", 0.7224, 0.2178, 0.4541], ["O", 0.0559, 0.2199, 0.6916], ["Si", 0.4168, 0.2335, 0.6392], ["O", 0.1519, 0.0079, 0.713], ["O", 0.878, 0.6359, 0.7534], ["Si", 0.3698, 0.4972, 0.6356], ["O", 0.17, 0.1288, 0.9742], ["O", 0.5973, 0.8725, 0.6006], ["Si", 0.1859, 0.7141, 0.8879], ["O", 0.491, 0.7712, 0.8217], ["Ga", 0.2709, 0.5733, 0.7288], ["O", 0.5523, 0.1989, 0.5163], ["Ga", 0.8665, 0.3057, 0.8166], ["O", 0.815, 0.8209, 0.8966], ["Si", 0.7675, 0.9803, 0.7149], ["O", 0.5716, 0.4169, 0.5569], ["O", 0.8572, 0.4905, 0.9138], ["O", 0.9423, 0.975, 0.8494], ["O", 0.598, 0.1015, 0.8835], ["Si", 0.3742, 0.8356, 0.8426], ["O", 0.0576, 0.0184, 0.6409], ["O", 0.6139, 0.6725, 0.5605], ["Ga", 0.0452, 0.3573, 0.7221], ["O", 0.341, 0.3559, 0.6268], ["Ga", 0.8229, 0.4802, 0.7484], ["O", 0.2803, 0.2559, 0.4609], ["O", 0.0177, 0.5676, 0.4613], ["O", 0.9172, 0.4487, 0.699], ["O", 0.1649, 0.4576, 0.7408], ["Ga", 0.5622, 0.874, 0.6534], ["O", 0.2872, 0.5833, 0.6084], ["O", 0.5479, 0.3358, 0.8496], ["O", 0.6596, 0.5871, 0.9809], ["O", 0.712, 0.1985, 0.8176], ["O", 0.3754, 0.8721, 0.4285], ["O", 0.4826, 0.2666, 0.953], ["Ga", 0.2996, 0.043, 0.6925], ["O", 0.7879, 0.8717, 0.749], ["O", 0.4622, 0.8694, 0.7513], ["O", 0.7298, 0.8107, 0.4603], ["Si", 0.0452, 0.9654, 0.8852], ["O", 0.2027, 0.7195, 0.4553], ["O", 0.2734, 0.7369, 0.7164], ["O", 0.9726, 0.973, 0.9295], ["Ga", 0.4615, 0.474, 0.5136], ["Ga", 0.8271, 0.7593, 0.6128], ["O", 0.9685, 0.7411, 0.9561], ["O", 0.8794, 0.3858, 0.4301], ["O", 0.5121, 0.5396, 0.8216], ["Si", 0.4877, 0.4673, 0.8636], ["Si", 0.0034, 0.0544, 0.5969], ["O", 0.1466, 0.6438, 0.5301], ["Si", 0.8299, 0.8757, 0.85], ["O", 0.1577, 0.3339, 0.9012], ["O", 0.3459, 0.36, 0.5304], ["Si", 0.5656, 0.2636, 0.5598], ["O", 0.3673, 0.5128, 0.6862], ["O", 0.7527, 0.0011, 0.5071], ["O", 0.4985, 0.7656, 0.9541], ["Si", 0.151, 0.6057, 0.4829], ["Ga", 0.534, 0.5585, 0.6981], ["O", 0.1314, 0.6077, 0.9946], ["Si", 0.6212, 0.3234, 0.8062], ["O", 0.8466, 0.764, 0.819]]}, "definitions": "The barrier for holes is the channel's valence edge less the insulator's, and that for electrons is the insulator's conduction edge less the channel's. By our own rule, the glass's valence edge passes over one filled level for every 20 anions, which in oxides usually puts it 0.2 to 0.7 eV under the highest, and with nitrogen can put it further. Its conduction edge passes over up to as many empty levels that are spread over fewer than ten atoms.", "run_times": ["r²SCAN and HSE06 on the channel's crystal in our DFT code (8 atoms): 26 s on 16 vCPUs (Intel Xeon).", "melt, quench and vibrations of the glass with PET-MAD, 6 runs (112 atoms): 2,393 to 4,398 s each on 4 vCPUs (AMD EPYC).", "r²SCAN relaxation of the glass in our DFT code, 6 runs (112 atoms): 117 to 2,294 s each on 16 vCPUs (AMD EPYC, Intel Xeon).", "levels of the glass in our DFT code, once with HSE06 and twice with dielectric-dependent PBE0, 6 runs (112 atoms): 257 to 358 s each on 16 vCPUs (AMD EPYC).", "melt and quench of the insulator on the channel with PET-MAD, 10 runs (230 atoms): 650 to 1,259 s each on 16 vCPUs (AMD EPYC, Intel Xeon).", "r²SCAN relaxation of the stack in our DFT code, 10 runs (230 atoms): 175 to 527 s each on 16 vCPUs (AMD EPYC, Intel Xeon)."]}